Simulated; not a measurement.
{"formula": "Ba2GeSbAs", "space_group": "P2_1/m", "property": "band gap", "method": {"name": "HSE06, without phonons or spin–orbit coupling, but for the values that name the coupling", "program": "dft", "known_error": "In our tests HSE06 closed several narrow gaps, of up to 0.3 eV, and an optical one of 0.75 eV. A zero can also be false where the real crystal has a lower symmetry."}, "caution": "The crystal's structure or ground state is in some doubt; see the notes after the results.", "structure": {"cell": {"a": 7.789, "b": 4.657, "c": 10.155, "beta": 105.03}, "sites": [["Ba", "2e", 0.2368, 0.25, 0.4147], ["Ba", "2e", 0.241, 0.25, 0.9754], ["Ge", "2e", 0.5354, 0.25, 0.8016], ["Sb", "2e", 0.6519, 0.25, 0.3059], ["As", "2e", 0.8433, 0.25, 0.8055]], "relaxed_in": "r²SCAN+rVV10", "starting_structure": "a calculated one from the Alexandria database"}, "values": {"band_gap_eV": 0.0, "band_gap_with_spin_orbit_eV": 0.0}, "ground_state": {"method": "r²SCAN+rVV10", "program": "dft", "energy_above_hull_meV_per_atom": 70, "band_gap_eV": 0.0, "band_gap_with_spin_orbit_eV": 0.0, "magnetic_order": "none"}, "notes_on_the_results": {"notes": ["The valence and conduction bands overlap, by at least 0.21 eV.", "When HSE06 is made self-consistent with spin–orbit coupling, any gap is still under 0.05 eV.", "The remaining notes are on the crystal's structure and ground state.", "Started from a learned potential's guess instead, DFT relaxes the crystal into another form, with space group P2_1/m and 34.49 Å³ per atom, which is 13 meV per atom lower, and which the energy above the hull doesn't count."]}, "run_times": {"this_property": ["HSE06 single point with band energies (10 atoms, 50 k-points, bands at 4 k-points): 32 s on 16 vCPUs (AMD EPYC).", "HSE06+SOC single point with band energies (10 atoms, 50 k-points, bands at 2 k-points): 2.3 min on 32 vCPUs (AMD EPYC).", "Together these used 82 vCPU-minutes."]}}